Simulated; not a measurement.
{"formula": "BaCuInP2", "space_group": "C2/m", "property": "band gap under pressure", "method": {"name": "r²SCAN, from cells of slightly less and more volume with the shape and atoms relaxed, at 0 K", "program": "dft", "known_error": "In our tests of r²SCAN on nine mostly stiff crystals without moments, the gap's dE/d ln V was on average 1.0 eV from the measured one and its dE/dP 7 meV per GPa, though a soft crystal's error per GPa can be many times that."}, "caution": "Some of these results are doubtful; see the notes after them.", "values": {"gap_slope_with_pressure_meV_per_GPa": 15.0, "gap_slope_with_log_volume_eV": -0.78, "least_direct_gap_slope_with_log_volume_eV": -2.22, "hydrostatic_bulk_modulus_GPa": 51.9}, "structure": {"cell": {"a": 12.909, "b": 4.181, "c": 9.153, "beta": 98.58}, "sites": [["Ba", "4i", 0.164, 0, 0.1852], ["Cu", "4i", 0.1696, 0, 0.5686], ["In", "4i", 0.4481, 0, 0.315], ["P", "4i", 0.1292, 0, 0.8271], ["P", "4i", 0.3601, 0, 0.5631]], "relaxed_in": "r²SCAN", "starting_structure": "a calculated one from the Alexandria database"}, "ground_state": {"method": "r²SCAN", "program": "dft", "energy_above_hull_meV_per_atom": 63, "band_gap_eV": 0.45, "magnetic_order": "none"}, "notes_on_the_results": {"notes": ["With 2% less and more volume (steps of 0.02 in ln V), and the shape and atoms relaxed, the pressure changes by +1.09 and −0.98 GPa, which is a bulk modulus of 51.9 GPa. Each 1% of volume changes a by 0.46%, b by 0.28% and c by 0.27%, and the angles too.", "The r²SCAN gap changes by +14 meV when squeezed and by −17 meV when stretched, so dE/d ln V is −0.78 eV and dE/dP is 15.0 meV per GPa.", "The least direct gap changes by +45 meV when squeezed and by −44 meV when stretched, so its dE/d ln V is −2.22 eV and its dE/dP is 42.8 meV per GPa.", "In this method a strain lowers the structure's energy, so it is mechanically unstable, and these results are for it with its symmetry kept.", "A slope of under 1 eV in the volume is within the method's error, so even its sign is unsure.", "The remaining notes are on the crystal's structure and ground state.", "In r²SCAN, a gap as narrow as this crystal's is often half the real one, or less."]}, "run_times": {"this_property": ["r²SCAN relaxation in a fixed cell, 9 runs (10 atoms, 162 k-points): from 9 s (1 step) to 20 s (5 steps) on 16 vCPUs (AMD EPYC), summing to 2.2 min.", "r²SCAN single point with band energies, 2 runs (10 atoms, 108 k-points): 12 s (bands at 54 k-points) and 12 s (bands at 53 k-points) on 4 vCPUs (AMD EPYC).", "r²SCAN single point with band energies (10 atoms, 108 k-points, bands at 53 k-points): 9 s on 16 vCPUs (AMD EPYC).", "Together these used 40 vCPU-minutes."]}}